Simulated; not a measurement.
{"series": "Ru(PhEt)(chd)* + O* → Ru(cyclo[CH2CHCHCHCHCH])(PhEt)* + OH* (PhEt is ethylbenzene, C8H10) (chd is 1,3-cyclohexadiene, C6H8) on Ru(0001)", "what_changes": "the layer that covers the face", "about": "These values are gathered from the members' own records, and the series may have further members that aren't given here. A pair of members is compared in the methods that have both. The methods disagree on it if two put it in opposite orders, each by more than any stated margin, and it's otherwise too close to tell if one is within that margin. Signs are counted likewise. A percentage is null where the mean size is within the margin. Agreement between methods doesn't show that they're right.", "quantities": [{"quantity": "the top above the reactants, in eV", "methods_and_checks": ["Plane-wave PAW DFT. rev-vdW-DF2 made the structures and vibrations, from starts that learned potentials proposed, and r²SCAN+rVV10, optB88-vdW and RPBE are single points on those structures. optB88-vdW is close kin to rev-vdW-DF2, so their agreement shows little. RPBE has no dispersion, so it binds large fragments too weakly, to the slab and to each other. A star marks what is adsorbed. Energies are electronic, with no zero-point energy unless they say so. PET-MAD ran with D3 dispersion. A covered cell keeps its whole layer, and no barrier to getting through that is counted. Against 15 barriers of small molecules on Ru, Rh, Ir and NiAl, derived from measurements (three are those of functionals that match molecular beams, one of them RPBE), the mean absolute error was 0.41 eV (46% of the mean size) in rev-vdW-DF2, 0.50 (55%) in r²SCAN+rVV10, 0.35 (39%) in optB88-vdW and 0.16 (18%) in RPBE. On average rev-vdW-DF2 put the 7 from the gas 0.56 eV (77%) too low, the 5 splittings on the surface 0.29 eV (31%) too low and the 3 recombinations 0.28 eV (22%) too high. In rev-vdW-DF2, 29 differences between them of over 0.2 eV (0.87 on average) were 58% off, and 86% had the right sign. So rev-vdW-DF2 missed our pass mark (0.2 eV and 25%, with differences under 50% off and 85% right in sign). RPBE met it. Trends between faces are barely tested. No measured case had a halogen, a precursor or a large ligand, or was on Mo or a silicide. That check is of clean faces. Among spectators only two values were checked, water's binding among O on Ru and CO's barrier to burning among O on Rh (with 0.44 of a layer, against the measured 0.5), and the mean absolute error was 0.18 eV (20% of the mean size) in rev-vdW-DF2, 0.33 (37%) in r²SCAN+rVV10, 0.18 (21%) in optB88-vdW and 0.27 (30%) in RPBE. These are too few for a pass."], "members": [{"member": "none", "rev-vdW-DF2": 2.03, "r²SCAN+rVV10": 2.18, "optB88-vdW": 1.97, "RPBE": 1.93}, {"member": "O*, 8 in the cell, or 5.0 a nm²", "rev-vdW-DF2": 2.03, "r²SCAN+rVV10": 2.23, "optB88-vdW": 1.96, "RPBE": 1.79}, {"member": "O*, 12 in the cell, or 7.5 a nm²", "rev-vdW-DF2": 1.02, "r²SCAN+rVV10": 1.14, "optB88-vdW": 0.78, "RPBE": 0.51}], "agreement": {"margin": 0.05, "all methods but RPBE": {"on_each_member's_sign": {"agree": 3, "disagree": 0}, "on_each_pair's_order": {"agree": 2, "disagree": 0, "too_close_to_tell": 1}}, "all methods": {"on_each_member's_sign": {"agree": 3, "disagree": 0}, "on_each_pair's_order": {"agree": 2, "disagree": 0, "too_close_to_tell": 1}}, "r²SCAN+rVV10 against rev-vdW-DF2": {"on_each_member's_sign": {"agree": 3, "disagree": 0}, "on_each_pair's_order": {"agree": 2, "disagree": 0, "too_close_to_tell": 1}, "mean_difference": 0.157, "mean_absolute_difference_as_percent_of_the_mean_size": 9.3, "mean_absolute_difference_in_changes_between_members_as_percent_of_their_mean_size": 7.9}, "optB88-vdW against rev-vdW-DF2": {"on_each_member's_sign": {"agree": 3, "disagree": 0}, "on_each_pair's_order": {"agree": 2, "disagree": 0, "too_close_to_tell": 1}, "mean_difference": -0.123, "mean_absolute_difference_as_percent_of_the_mean_size": 7.3, "mean_absolute_difference_in_changes_between_members_as_percent_of_their_mean_size": 17.8}, "RPBE against rev-vdW-DF2": {"on_each_member's_sign": {"agree": 3, "disagree": 0}, "on_each_pair's_order": {"agree": 2, "disagree": 0, "too_close_to_tell": 1}, "mean_difference": -0.283, "mean_absolute_difference_as_percent_of_the_mean_size": 16.7, "mean_absolute_difference_in_changes_between_members_as_percent_of_their_mean_size": 40.6}}}]}